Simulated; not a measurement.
{"formula": "TlAgTe", "space_group": "Pnma", "property": "point defect", "of": {"defect": "interstitial Tl"}, "method": {"name": "r²SCAN+rVV10 supercell at one k-point, searched from several starting structures in PBEsol, corrected for its size, and set against HSE06's band edges", "program": "VASP 6.6.1, with our DFT code for the band edges and the permittivity, and pydefect 0.10.1 for the correction"}, "notes": ["Charges from +1 to −1 were calculated, in a supercell of 48 atoms whose images lie 11.7 Å apart. There, at one mean-value k-point, away from Γ, VASP relaxed six defect structures with PBEsol, and then, with r²SCAN+rVV10, the best at each charge that the defect held. A relaxation stops, often at its first step in the second functional, once it is predicted to gain under 4 meV more in the first or 8 meV in the second, and that gain is counted. One that runs out of steps may have up to 50 meV left. The size correction (after Kumagai and Oba) uses a static permittivity of 30 to 44 by axis.", "Only its likeliest places were calculated, so a lower one may have been missed. Only the nearest neighbours are listed, so longer bonds may be left out.", "The remaining notes are on the crystal's structure and ground state.", "r²SCAN+rVV10 puts Cu's and Ag's filled d levels too high, so such a compound's gap is typically 0.6 to 1.1 eV too narrow, and can close.", "With spin–orbit coupling a gap in r²SCAN+rVV10 is usually too narrow, so it needn't be nearer the real one than the gap without."], "caution": "Some of these results are doubtful; see the notes after them.", "values": {"stable_charges": null, "transition_levels": null, "formation_energy_with_fermi_level_at_valence_band_top_eV": null, "formation_energy_with_fermi_level_in_mid_gap_eV": null}, "structure": {"cell": {"a": 8.696, "b": 4.885, "c": 7.823}, "sites": [["Tl", "4c", 0.0144, 0.25, 0.1761], ["Ag", "4c", 0.335, 0.25, 0.916], ["Te", "4c", 0.1842, 0.25, 0.6013]], "relaxed_in": "r²SCAN+rVV10", "starting_structure": "a measured one from the Crystallography Open Database"}, "ground_state": {"method": "r²SCAN+rVV10", "program": "our DFT code", "energy_above_hull_meV_per_atom": 0, "magnetic_order": "none"}, "notes_on_the_results": {"notes": ["The band edges are HSE06's, by our DFT code, 1.1 eV apart. Aligned by the mean electrostatic potential, HSE06's valence-band top lies 0.23 eV below r²SCAN+rVV10's, and its conduction-band bottom 0.03 eV above r²SCAN+rVV10's, whose gap is 0.83 eV with the supercell's settings. These values leave out spin–orbit coupling, which narrows the ground state's gap by 0.25 eV. Unless it is said below, a deep level stays put while those edges move, so its depth changes by that edge's shift.", "The defect's levels aren't settled, since at a charge of −1 the whole cell rearranged. Started from the same rearrangement, the perfect supercell gains nothing that matters in PBEsol, so the rearrangement is the defect's own, and reaches too far for this cell.", "The study goes on without counting those runs of the defect, so none of the numbers below is settled. That leaves no calculated state at a charge of −1, though one there may be stable. It may lie far lower, so any formation energy below may be far too high, and any charge beyond those that were calculated is a guess. As the Fermi level rises through the gap, the defect's charge goes from +1 to 0. (+1/0) is shallow: no deeper state of its electron was found, and a hydrogen-like model with a calculated band mass of 0.27 free-electron masses binds it by under 0.01 eV.", "At a charge of +1, it has 2 Te at 2.98 to 3.31 Å, 3 Tl at 3.04 to 3.09 Å and 2 Ag at 3.08 to 3.20 Å, and one Tl atom has moved 0.8 Å away from it.", "Formation energy, not settled: 1.58 eV with the Fermi level in mid-gap (1.04 eV at the valence-band top and 2.12 eV at the conduction-band bottom), under the conditions of growth that favour the defect most, with a chemical potential, counted from the element at 0 K, of −0.30 eV for Tl, in equilibrium with elemental Ag and solid Tl₃AgTe₂ from the Materials Project. Under the conditions that favour it least, it costs 0.27 eV more.", "At a charge of −1 at least one starting structure didn't settle, or rearranged the whole cell, and is left out.", "These further numbers aren't settled. A state at a charge of −1 isn't counted, since the whole cell rearranged. If it is counted, then by r²SCAN+rVV10's own states, at +1, 0 and −1, the uncounted state at a charge of −1 misses being stable by 0.06 eV."], "on_the_method": {"known_error": "This sort of defect wasn't checked systematically, but donors' levels deeper than 0.1 eV were 0.4 eV from measured ones on average, and anion vacancies' 0.6 eV; formation energies were 0.5 eV off for Schottky and Frenkel pairs, nearly all in halides, and a like calculation of neutral oxygen vacancies was 0.8 eV off."}}, "run_times": {"this_property": ["Our DFT code, r²SCAN single point, 2 runs (12 atoms): 9 s (45 k-points) and 13 s (128 k-points) on 4 vCPUs (Intel Xeon 6975P-C).", "Our DFT code, r²SCAN single point with band energies, 5 runs (12 atoms, 72 k-points): from 12 s (bands at 10 k-points) to 38 s (bands at 87 k-points) on 4 vCPUs, summing to 1.9 min.", "Our DFT code, HSE06 single point with band energies (12 atoms, 54 k-points, bands at 8 k-points): 5.2 min on 16 vCPUs (AMD EPYC).", "Our DFT code, HSE06 single point (12 atoms, 54 k-points): 2.1 min on 16 vCPUs (AMD EPYC).", "Our DFT code, r²SCAN single point with band energies (12 atoms, 72 k-points, bands at 4 k-points): 17 s on 4 vCPUs (AMD EPYC).", "Our DFT code, r²SCAN DFPT Γ-point phonons, permittivity and Born charges with their ground state (12 atoms, 72 k-points, 270-point k-mesh for the density and further k-points of its own for the field's response): 3.3 min on 16 vCPUs (AMD EPYC).", "pydefect, finite-size charge corrections, 7 runs: 2 to 3 s each on 4 vCPUs, summing to 16 s.", "Its runs, timed or not, include those on the perfect crystal, and any on an element, but not those behind its hull of competing phases."]}}